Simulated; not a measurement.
{"formula": "Ba3CaSb2O9", "space_group": "P-3m1", "property": "Bader charges", "method": {"name": "r²SCAN, with Bader's analysis of the density", "program": "our DFT code", "known_error": "In our tests on over 100 crystals, our DFT code's and VASP's mean charges of an element differed by 0.01 e in the median, and by about 0.3 e at most, in perchlorates, where our DFT code's match a calculation with all the electrons."}, "notes": ["A Bader charge is not an oxidation state: in a salt it's usually smaller, and in an alloy it also counts how the atoms share the space.", "Our own script averages the atoms' charges, and gives any maximum of the density on a bond between two like atoms of a non-metal or metalloid to those atoms.", "The values leave out spin–orbit coupling.", "The remaining notes are on the crystal's structure and ground state.", "The gap in r²SCAN is typically 20 to 30% too narrow, by our tests."], "caution": "The crystal's structure or ground state is in some doubt; see the notes after the results.", "values": {"mean_charges_e": {"Ba": 1.59, "Ca": 1.57, "Sb": 3.01, "O": -1.37}, "mean_basin_volumes_Å3": {"Ba": 22.5, "Ca": 10.6, "Sb": 9.0, "O": 13.7}}, "structure": {"cell": {"a": 5.894, "c": 7.279}, "sites": [["Ba", "1a", 0, 0, 0], ["Ba", "2d", "1/3", "2/3", 0.3402], ["Ca", "1b", 0, 0, 0.5], ["Sb", "2d", "1/3", "2/3", 0.8348], ["O", "3e", 0.5, 0, 0], ["O", "6i", 0.1756, 0.8244, 0.6875]], "relaxed_in": "r²SCAN", "starting_structure": "a calculated one from the Alexandria database"}, "ground_state": {"method": "r²SCAN", "program": "our DFT code", "energy_above_hull_meV_per_atom": 7, "magnetic_order": "none"}, "notes_on_the_results": {"notes": ["The remaining notes are on the crystal's structure and ground state.", "The crystal lies 7 meV per atom above another structure of this formula, a measured one (COD 2104082) in space group C2/c."]}, "run_times": {"this_property": ["Our DFT code, r²SCAN single point with Bader charges (15 atoms, 240 k-points): 17 s on 4 vCPUs (AMD EPYC)."]}}